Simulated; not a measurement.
{"material": "amorphous SiO₂/largely crystalline HfO₂ with an oxide layer of 75% Ba and 25% Eu", "family": "dipole layers between amorphous silica and largely crystalline hafnia", "design": {"dopant": "Eu", "codopant": "Ba", "share": 75}, "added_cations_1e14_per_cm2": {"Ba": 5.44, "Eu": 1.81}, "method": "Learned potentials made this structure. NEP89 quenched the two films, and PET-MAD relaxed them, and then, with every mass set to 25 u, melted the middle of the stack at 5000 K, held it at 3200 K for 4.5 ps, cooled it to 1400 K in 9 ps and then to 100 K, and relaxed it. r²SCAN in VASP at 420 eV (PAW, Γ point, dipole correction) then relaxed it for up to 12 steps, towards 0.12 eV/Å. Atoms tagged 0 stayed where the potentials put them, and those tagged 2 moved as one body. A threshold shift is the vacuum step of a blank, which is the same stack with a layer of HfO₂, less this stack's. The learned potential is poor for open 4f shells, so it melted Y in place of Eu, and only the DFT relaxation tells the two apart. There Eu is trivalent, with its 4f electrons held in the core, so their levels are left out of the gap. Our DFT code has no PAW file of Eu, Gd or Yb with 4f in the core, so VASP calculated these cells. The undoped ones are our DFT code's.", "check_against_measurements": "This method missed its check: for six elements, differences between mean shifts were 0.32 V off, where 0.25 was allowed and predicting no change gives 0.44. That supports a large change's direction, and not its size. The other quantities are unchecked. No measured shift was compared for Ba. No measured shift was compared for Eu.", "limits": "There is no silicon channel, gate metal or fixed charge, and the layer was put at the interface by hand. The potentials have no explicit long-range electrostatics. PET-MAD's energies favour large dipoles more than r²SCAN's do, so it probably exaggerates differences between layers. The slab's free faces can set its gap. The melt's height is fixed by an assumed volume for each oxide, which the added thickness mostly repeats.", "note": "This is one small glass. Its step scatters from glass to glass by 0.6 to 1.2 V, depending on the layer, so only the mean of many is a prediction. A state's shares are of its weight inside VASP's PAW spheres, and another division would give other shares.", "zero_of_the_shifts": "The blank only adds HfO₂ to HfO₂, which should shift nothing, yet its vacuum step lies 0.26 ± 0.05 V from that of the stack with no layer, for an unknown cause. So the zero of these shifts is unsure by about that much, and those from the blank were mostly more negative than the measured ones.", "threshold_shift_of_all_cells_V": {"mean": -1.198, "standard_error": 0.086, "cells": 127, "mean_from_the_stack_with_no_layer": -0.934}, "r2SCAN": {"vacuum_step_hafnia_less_silica_eV": 1.003, "slab_gap_eV": 3.158, "highest_filled_state_shares": {"Si": 0.0, "O": 0.95, "Hf": 0.05, "Ba": 0.0, "Eu": 0.0}, "lowest_empty_state_shares": {"Si": 0.35, "O": 0.6, "Hf": 0.01, "Ba": 0.04, "Eu": 0.01}, "threshold_shift_V": -2.421, "largest_force_left_eV_per_angstrom": 0.36, "dopants": {"Ba": {"effective_coordination_number": 4.51, "oxygen_bond_angstrom": 2.629, "share_of_its_oxygens_on_Si": 0.48, "share_of_its_oxygens_on_Hf": 0.52}, "Eu": {"effective_coordination_number": 5.56, "oxygen_bond_angstrom": 2.318, "share_of_its_oxygens_on_Si": 0.18, "share_of_its_oxygens_on_Hf": 0.82}}, "Si_O_Si_bridges": 44, "oxygens_on_one_Si": 8, "O_O_bonds": 0}, "structure_from_the_learned_potentials": {"cell_angstrom": [10.5, 10.5, 30.0], "elements": "Si O O Si Si Si Si O O Si Si O Si O O O O O O Si O O Si O O O O Si O Si O Si O O O O O O Si O O O Si O Si O Si Si O Si O Si Si O O Si O O O O O O O Si O Si O O O O O O O O O Hf Hf Hf O O O Hf O Hf O Hf O Hf Hf Hf O O O Hf O O Hf Hf O O Hf Hf O O O Hf O O Hf O O Hf O O O O O Hf Hf O O Hf O O Hf O O Hf Hf O O O O O O O O O O O Hf O O O O Ba O O O Ba Eu O Eu Ba O Ba O Ba O O Ba", "tags": "00011000001101010111011001100101111101110100111110001101111001001010101012121222221222212211211211212121112211121121212211221222211121121121112211111111111111111", "positions_angstrom": [[0.76, 0.581, 6.153], [4.452, 4.374, 8.319], [8.65, 3.185, 7.042], [4.264, 3.81, 12.366], [8.554, 4.476, 10.473], [4.683, 7.5, 6.852], [5.706, 1.906, 6.245], [0.191, 9.733, 6.859], [2.17, 0.05, 5.5], [8.631, 1.666, 6.453], [9.518, 6.737, 12.056], [6.942, 7.312, 9.485], [9.533, 9.768, 8.002], [6.967, 1.763, 14.907], [4.379, 6.017, 6.239], [10.48, 5.846, 12.912], [1.183, 1.844, 7.078], [3.322, 10.118, 11.935], [8.805, 3.578, 11.855], [6.774, 0.91, 13.589], [5.341, 3.475, 5.981], [5.584, 9.766, 9.368], [7.228, 3.011, 11.72], [3.704, 10.429, 7.755], [3.813, 7.754, 8.208], [5.281, 0.631, 13.003], [6.365, 5.229, 16.838], [9.352, 4.511, 7.646], [2.787, 3.875, 6.342], [7.376, 6.555, 16.936], [4.206, 8.718, 5.862], [7.807, 9.024, 12.468], [10.294, 9.939, 9.404], [8.469, 5.945, 11.063], [0.811, 9.923, 11.866], [7.446, 1.518, 12.217], [7.197, 1.58, 5.702], [4.599, 7.448, 10.58], [3.224, 4.431, 9.389], [5.904, 3.588, 12.481], [8.646, 0.603, 7.695], [3.809, 4.201, 10.864], [1.56, 3.396, 7.289], [2.054, 3.38, 8.835], [3.252, 7.368, 9.66], [3.785, 4.691, 13.58], [10.159, 9.36, 10.886], [4.156, 0.95, 11.865], [10.2, 7.747, 10.967], [7.62, 7.162, 8.001], [9.89, 1.242, 5.46], [4.726, 0.668, 8.785], [5.894, 8.37, 10.174], [6.426, 8.701, 11.693], [8.622, 8.436, 7.998], [2.166, 8.979, 11.882], [8.732, 9.853, 11.456], [4.393, 1.326, 10.254], [7.261, 3.15, 18.727], [9.582, 4.357, 9.242], [0.354, 4.46, 7.01], [7.442, 9.91, 13.787], [4.675, 0.869, 5.525], [4.265, 4.461, 6.694], [8.544, 7.693, 13.002], [3.661, 10.243, 6.13], [2.56, 5.907, 9.505], [8.454, 5.859, 7.417], [2.232, 8.405, 10.327], [5.608, 1.663, 7.862], [8.748, 6.251, 16.179], [6.298, 7.531, 7.114], [2.293, 4.939, 20.532], [6.487, 1.486, 24.538], [10.013, 8.445, 20.876], [5.049, 1.485, 23.012], [6.037, 1.512, 19.26], [10.304, 4.98, 23.008], [6.161, 10.234, 22.726], [8.932, 4.979, 24.476], [3.635, 6.74, 22.533], [10.299, 1.484, 23.009], [9.969, 3.266, 18.892], [5.046, 8.486, 23.018], [3.633, 10.238, 22.53], [7.634, 10.233, 24.11], [8.893, 3.224, 22.525], [3.418, 6.753, 20.373], [7.637, 6.732, 24.111], [7.638, 3.229, 24.108], [4.584, 10.446, 18.714], [0.723, 8.811, 17.069], [3.676, 8.49, 24.49], [0.849, 5.049, 19.074], [7.514, 8.455, 20.4], [8.887, 6.734, 22.526], [3.392, 10.21, 20.433], [8.537, 10.202, 20.429], [1.235, 8.485, 24.537], [10.028, 4.978, 20.849], [2.384, 6.734, 24.115], [8.631, 3.259, 20.406], [6.17, 3.233, 22.717], [9.911, 10.214, 19.009], [1.017, 4.806, 17.039], [3.381, 3.209, 20.366], [0.921, 3.232, 22.717], [6.493, 4.98, 24.538], [0.722, 1.448, 19.285], [4.792, 1.488, 20.867], [4.798, 6.592, 18.904], [2.386, 3.232, 24.112], [4.762, 3.219, 18.795], [4.748, 8.546, 20.81], [0.913, 6.734, 22.724], [7.46, 1.498, 20.701], [0.911, 10.235, 22.724], [8.682, 6.734, 20.392], [2.382, 10.236, 24.114], [8.928, 8.484, 24.481], [7.248, 10.471, 18.644], [1.526, 2.874, 16.546], [3.677, 1.485, 24.487], [3.642, 3.231, 22.529], [6.015, 4.941, 19.136], [6.162, 6.735, 22.727], [1.24, 4.982, 24.538], [10.298, 8.485, 23.01], [5.053, 4.982, 23.014], [2.254, 8.479, 20.627], [2.038, 6.773, 18.824], [1.959, 10.257, 18.938], [8.884, 10.235, 22.524], [4.802, 4.898, 20.852], [9.976, 1.523, 20.89], [6.488, 8.484, 24.54], [2.254, 1.498, 20.701], [6.743, 8.025, 16.66], [1.235, 1.488, 24.539], [7.477, 4.985, 20.579], [0.784, 8.432, 19.126], [2.006, 3.076, 18.732], [3.681, 4.983, 24.482], [8.927, 1.479, 24.483], [0.534, 1.31, 17.173], [4.715, 7.823, 14.115], [3.509, 2.322, 12.466], [2.333, 7.945, 13.045], [3.131, 1.838, 16.074], [0.979, 6.864, 15.432], [2.598, 10.22, 16.842], [7.45, 6.532, 18.62], [5.948, 8.544, 18.816], [5.037, 3.373, 15.656], [10.047, 6.718, 18.917], [8.8, 3.697, 16.453], [7.144, 3.654, 10.196], [8.903, 9.91, 16.617], [0.419, 3.091, 14.945], [3.423, 8.659, 15.824], [0.892, 3.497, 12.677]]}, "structure_after_r2SCAN": {"cell_angstrom": [10.5, 10.5, 30.0], "elements": "Si O O Si Si Si Si O O Si Si O Si O O O O O O Si O O Si O O O O Si O Si O Si O O O O O O Si O O O Si O Si O Si Si O Si O Si Si O O Si O O O O O O O Si O Si O O O O O O O O O Hf Hf Hf O O O Hf O Hf O Hf O Hf Hf Hf O O O Hf O O Hf Hf O O Hf Hf O O O Hf O O Hf O O Hf O O O O O Hf Hf O O Hf O O Hf O O Hf Hf O O O O O O O O O O O Hf O O O O Ba O O O Ba Eu O Eu Ba O Ba O Ba O O Ba", "tags": "00011000001101010111011001100101111101110100111110001101111001001010101012121222221222212211211211212121112211121121212211221222211121121121112211111111111111111", "positions_angstrom": [[0.76, 0.581, 6.153], [4.452, 4.374, 8.319], [8.65, 3.185, 7.042], [4.231, 3.868, 12.371], [8.511, 4.416, 10.452], [4.683, 7.5, 6.852], [5.706, 1.906, 6.245], [0.191, 9.733, 6.859], [2.17, 0.05, 5.5], [8.631, 1.666, 6.453], [9.479, 6.667, 11.987], [6.913, 7.304, 9.466], [9.533, 9.768, 8.002], [6.557, 1.613, 14.831], [4.379, 6.017, 6.239], [10.497, 5.764, 12.765], [1.183, 1.844, 7.078], [2.966, 10.391, 11.571], [8.743, 3.481, 11.813], [6.543, 0.778, 13.498], [5.341, 3.475, 5.981], [5.548, 9.76, 9.418], [7.137, 2.992, 11.686], [3.704, 10.429, 7.755], [3.813, 7.754, 8.208], [5.119, 0.354, 12.82], [5.756, 4.977, 16.572], [9.352, 4.511, 7.646], [2.787, 3.875, 6.342], [6.839, 6.224, 16.759], [4.206, 8.718, 5.862], [7.745, 8.93, 12.46], [10.259, 9.945, 9.416], [8.36, 5.869, 11.074], [0.623, 9.755, 11.937], [7.226, 1.488, 12.183], [7.197, 1.58, 5.702], [4.537, 7.423, 10.559], [3.214, 4.428, 9.386], [5.874, 3.69, 12.442], [8.646, 0.603, 7.695], [3.754, 4.221, 10.868], [1.56, 3.396, 7.289], [2.054, 3.38, 8.835], [3.201, 7.355, 9.639], [3.698, 4.719, 13.582], [10.039, 9.282, 10.856], [4.065, 0.984, 11.761], [10.072, 7.664, 10.826], [7.62, 7.162, 8.001], [9.89, 1.242, 5.46], [4.726, 0.668, 8.785], [5.852, 8.329, 10.193], [6.377, 8.53, 11.724], [8.622, 8.436, 7.998], [2.107, 9.037, 11.806], [8.597, 9.772, 11.383], [4.443, 1.434, 10.201], [6.613, 2.831, 18.551], [9.582, 4.357, 9.242], [0.354, 4.46, 7.01], [7.373, 9.869, 13.732], [4.675, 0.869, 5.525], [4.265, 4.461, 6.694], [8.587, 7.657, 12.985], [3.661, 10.243, 6.13], [2.529, 5.897, 9.422], [8.454, 5.859, 7.417], [2.138, 8.365, 10.276], [5.608, 1.663, 7.862], [8.214, 5.903, 16.014], [6.298, 7.531, 7.114], [1.632, 4.606, 20.371], [5.785, 1.154, 24.361], [9.323, 8.129, 20.714], [4.347, 1.153, 22.835], [5.387, 1.203, 19.116], [9.602, 4.648, 22.831], [5.459, 9.902, 22.548], [8.23, 4.647, 24.299], [2.933, 6.408, 22.356], [9.597, 1.152, 22.832], [9.338, 2.936, 18.765], [4.344, 8.154, 22.841], [2.931, 9.906, 22.353], [6.932, 9.901, 23.933], [8.191, 2.892, 22.348], [2.753, 6.425, 20.209], [6.935, 6.4, 23.933], [6.935, 2.897, 23.931], [3.9, 10.176, 18.539], [0.158, 8.497, 16.935], [2.974, 8.158, 24.313], [0.174, 4.731, 18.974], [6.842, 8.132, 20.166], [8.185, 6.402, 22.349], [2.724, 9.892, 20.281], [7.86, 9.881, 20.26], [0.533, 8.153, 24.36], [9.346, 4.651, 20.685], [1.682, 6.402, 23.938], [7.962, 2.936, 20.25], [5.468, 2.901, 22.54], [9.27, 9.882, 18.863], [0.382, 4.458, 16.955], [2.725, 2.872, 20.209], [0.218, 2.9, 22.54], [5.79, 4.648, 24.361], [0.064, 1.116, 19.149], [4.111, 1.158, 20.692], [4.137, 6.23, 18.748], [1.684, 2.9, 23.934], [4.122, 2.907, 18.63], [4.057, 8.223, 20.615], [0.211, 6.402, 22.547], [6.782, 1.179, 20.544], [0.209, 9.903, 22.547], [7.999, 6.422, 20.228], [1.68, 9.904, 23.937], [8.226, 8.152, 24.304], [6.596, 10.18, 18.464], [0.938, 2.545, 16.45], [2.975, 1.153, 24.309], [2.94, 2.899, 22.352], [5.362, 4.619, 18.992], [5.46, 6.403, 22.55], [0.538, 4.65, 24.36], [9.596, 8.153, 22.833], [4.351, 4.65, 22.836], [1.578, 8.149, 20.474], [1.375, 6.447, 18.663], [1.298, 9.939, 18.804], [8.181, 9.903, 22.346], [4.137, 4.563, 20.681], [9.289, 1.188, 20.714], [5.786, 8.152, 24.363], [1.575, 1.173, 20.559], [6.26, 7.715, 16.444], [0.533, 1.156, 24.362], [6.812, 4.661, 20.407], [0.132, 8.117, 19.014], [1.383, 2.708, 18.581], [2.979, 4.651, 24.305], [8.225, 1.147, 24.306], [-0.125, 1.026, 17.01], [4.482, 7.291, 14.332], [3.577, 2.346, 12.511], [2.472, 8.115, 13.005], [2.529, 1.541, 15.889], [0.642, 6.534, 15.534], [2.105, 9.865, 16.724], [6.818, 6.166, 18.432], [5.237, 8.232, 18.533], [4.515, 2.997, 15.658], [9.398, 6.406, 18.78], [8.265, 3.391, 16.287], [7.106, 3.598, 10.137], [8.363, 9.606, 16.464], [-0.014, 2.896, 14.771], [3.079, 8.126, 16.066], [0.814, 3.333, 12.665]]}, "run_times": ["melt and quench of 2 cells with the learned potential PET-MAD, 64 runs (161 atoms): 1,944 to 5,264 s each on 4 vCPUs (AMD EPYC, Intel Xeon).", "r²SCAN relaxation in VASP, 128 runs (161 atoms): 1,142 to 6,429 s each on 16 vCPUs (AMD EPYC, Intel Xeon).", "HSE06 single point in VASP, 4 runs (161 atoms): 1,401 to 2,580 s each on 16 vCPUs (AMD EPYC)."]}